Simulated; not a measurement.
{"series": "Responses to fields and strains: AlN with 2 X on cation sites and 2 O on anion sites, in a cell of 48 formula units, stress-free", "what_changes": "the element X", "about": "These values are gathered from the members' own records, and the series may have further members that aren't given here. A pair of members is compared in the methods that have both. The methods disagree on it if two put it in opposite orders, each by more than any stated margin, and it's otherwise too close to tell if one is within that margin. Signs are counted likewise. A percentage is null where the mean size is within the margin. Agreement between methods doesn't show that they're right.", "quantities": [{"quantity": "the wurtzite phase's static permittivity along c", "methods_and_checks": ["DFT, for one domain at 0 K, from structures that the learned potential PET-MAD proposed. Each functional has its own relaxations. Against measurements, the static permittivity of stress-free cells in r²SCAN+rVV10 had errors of −35 to +15% (9 values) in AlN and its alloys."], "members": [{"member": "Mg", "r²SCAN+rVV10": 9.2, "r²SCAN": 9.23, "PBEsol": 9.87, "LDA": 9.59, "HSE06": 9.21}, {"member": "Ca", "r²SCAN+rVV10": 9.51, "r²SCAN": 9.54, "PBEsol": 10.2, "LDA": 9.92, "HSE06": 9.51}, {"member": "Zn", "r²SCAN+rVV10": 9.19, "r²SCAN": 9.22, "PBEsol": 9.85, "LDA": 9.57, "HSE06": 9.2}, {"member": "Be", "r²SCAN+rVV10": 9.11, "r²SCAN": 9.12, "PBEsol": 9.77, "LDA": 9.52, "HSE06": 9.1}], "agreement": {"margin": 0.05, "all methods": {"on_each_member's_sign": {"agree": 4, "disagree": 0}, "on_each_pair's_order": {"agree": 4, "disagree": 0, "too_close_to_tell": 2}}, "r²SCAN against r²SCAN+rVV10": {"on_each_member's_sign": {"agree": 4, "disagree": 0}, "on_each_pair's_order": {"agree": 5, "disagree": 0, "too_close_to_tell": 1}, "mean_difference": 0.025, "mean_absolute_difference_as_percent_of_the_mean_size": 0.3, "mean_absolute_difference_in_changes_between_members_as_percent_of_their_mean_size": 5.0}, "PBEsol against r²SCAN+rVV10": {"on_each_member's_sign": {"agree": 4, "disagree": 0}, "on_each_pair's_order": {"agree": 5, "disagree": 0, "too_close_to_tell": 1}, "mean_difference": 0.67, "mean_absolute_difference_as_percent_of_the_mean_size": 7.2, "mean_absolute_difference_in_changes_between_members_as_percent_of_their_mean_size": 8.3}, "LDA against r²SCAN+rVV10": {"on_each_member's_sign": {"agree": 4, "disagree": 0}, "on_each_pair's_order": {"agree": 4, "disagree": 0, "too_close_to_tell": 2}, "mean_difference": 0.398, "mean_absolute_difference_as_percent_of_the_mean_size": 4.3, "mean_absolute_difference_in_changes_between_members_as_percent_of_their_mean_size": 9.1}, "HSE06 against r²SCAN+rVV10": {"on_each_member's_sign": {"agree": 4, "disagree": 0}, "on_each_pair's_order": {"agree": 5, "disagree": 0, "too_close_to_tell": 1}, "mean_difference": 0.0025, "mean_absolute_difference_as_percent_of_the_mean_size": 0.1, "mean_absolute_difference_in_changes_between_members_as_percent_of_their_mean_size": 5.8}}}, {"quantity": "the wurtzite phase's e33, in C/m²", "methods_and_checks": ["DFT, for one domain at 0 K, from structures that the learned potential PET-MAD proposed. Each functional has its own relaxations. Against measurements, the constants e of stress-free cells in r²SCAN+rVV10 had errors of −13 to +24% (14 values) in AlN and its alloys."], "members": [{"member": "Mg", "r²SCAN+rVV10": 1.56, "r²SCAN": 1.51, "PBEsol": 1.63, "LDA": 1.69, "HSE06": 1.57}, {"member": "Ca", "r²SCAN+rVV10": 1.6, "r²SCAN": 1.55, "PBEsol": 1.68, "LDA": 1.75, "HSE06": 1.62}, {"member": "Zn", "r²SCAN+rVV10": 1.49, "r²SCAN": 1.44, "PBEsol": 1.56, "LDA": 1.62, "HSE06": 1.51}, {"member": "Be", "r²SCAN+rVV10": 1.53, "r²SCAN": 1.49, "PBEsol": 1.62, "LDA": 1.68, "HSE06": 1.55}], "agreement": {"margin": 0.015, "all methods": {"on_each_member's_sign": {"agree": 4, "disagree": 0}, "on_each_pair's_order": {"agree": 5, "disagree": 0, "too_close_to_tell": 1}}, "r²SCAN against r²SCAN+rVV10": {"on_each_member's_sign": {"agree": 4, "disagree": 0}, "on_each_pair's_order": {"agree": 6, "disagree": 0}, "mean_difference": -0.0475, "mean_absolute_difference_as_percent_of_the_mean_size": 3.1, "mean_absolute_difference_in_changes_between_members_as_percent_of_their_mean_size": 8.3}, "PBEsol against r²SCAN+rVV10": {"on_each_member's_sign": {"agree": 4, "disagree": 0}, "on_each_pair's_order": {"agree": 5, "disagree": 0, "too_close_to_tell": 1}, "mean_difference": 0.0775, "mean_absolute_difference_as_percent_of_the_mean_size": 5.0, "mean_absolute_difference_in_changes_between_members_as_percent_of_their_mean_size": 19.4}, "LDA against r²SCAN+rVV10": {"on_each_member's_sign": {"agree": 4, "disagree": 0}, "on_each_pair's_order": {"agree": 5, "disagree": 0, "too_close_to_tell": 1}, "mean_difference": 0.14, "mean_absolute_difference_as_percent_of_the_mean_size": 9.1, "mean_absolute_difference_in_changes_between_members_as_percent_of_their_mean_size": 22.2}, "HSE06 against r²SCAN+rVV10": {"on_each_member's_sign": {"agree": 4, "disagree": 0}, "on_each_pair's_order": {"agree": 6, "disagree": 0}, "mean_difference": 0.0175, "mean_absolute_difference_as_percent_of_the_mean_size": 1.1, "mean_absolute_difference_in_changes_between_members_as_percent_of_their_mean_size": 8.3}}}, {"quantity": "the wurtzite phase's d33 with its plane clamped, in pm/V", "methods_and_checks": ["DFT, for one domain at 0 K, from structures that the learned potential PET-MAD proposed. Each functional has its own relaxations. Against measurements, the constants d of stress-free cells in r²SCAN+rVV10 had errors of −22 to +28% (9 values) in AlN and its alloys."], "members": [{"member": "Mg", "r²SCAN+rVV10": 4.27, "r²SCAN": 4.14, "PBEsol": 4.87, "LDA": 4.81, "HSE06": 4.35}, {"member": "Ca", "r²SCAN+rVV10": 4.6, "r²SCAN": 4.47, "PBEsol": 5.26, "LDA": 5.23, "HSE06": 4.69}, {"member": "Zn", "r²SCAN+rVV10": 3.94, "r²SCAN": 3.83, "PBEsol": 4.48, "LDA": 4.43, "HSE06": 4.04}, {"member": "Be", "r²SCAN+rVV10": 4.04, "r²SCAN": 3.92, "PBEsol": 4.64, "LDA": 4.61, "HSE06": 4.14}], "agreement": {"margin": 0.05, "all methods": {"on_each_member's_sign": {"agree": 4, "disagree": 0}, "on_each_pair's_order": {"agree": 6, "disagree": 0}}, "r²SCAN against r²SCAN+rVV10": {"on_each_member's_sign": {"agree": 4, "disagree": 0}, "on_each_pair's_order": {"agree": 6, "disagree": 0}, "mean_difference": -0.122, "mean_absolute_difference_as_percent_of_the_mean_size": 2.9, "mean_absolute_difference_in_changes_between_members_as_percent_of_their_mean_size": 3.2}, "PBEsol against r²SCAN+rVV10": {"on_each_member's_sign": {"agree": 4, "disagree": 0}, "on_each_pair's_order": {"agree": 6, "disagree": 0}, "mean_difference": 0.6, "mean_absolute_difference_as_percent_of_the_mean_size": 14.2, "mean_absolute_difference_in_changes_between_members_as_percent_of_their_mean_size": 16.3}, "LDA against r²SCAN+rVV10": {"on_each_member's_sign": {"agree": 4, "disagree": 0}, "on_each_pair's_order": {"agree": 6, "disagree": 0}, "mean_difference": 0.558, "mean_absolute_difference_as_percent_of_the_mean_size": 13.2, "mean_absolute_difference_in_changes_between_members_as_percent_of_their_mean_size": 20.4}, "HSE06 against r²SCAN+rVV10": {"on_each_member's_sign": {"agree": 4, "disagree": 0}, "on_each_pair's_order": {"agree": 6, "disagree": 0}, "mean_difference": 0.0925, "mean_absolute_difference_as_percent_of_the_mean_size": 2.2, "mean_absolute_difference_in_changes_between_members_as_percent_of_their_mean_size": 3.2}}}, {"quantity": "the wurtzite phase's thickness coupling kt², in %", "methods_and_checks": ["DFT, for one domain at 0 K, from structures that the learned potential PET-MAD proposed. Each functional has its own relaxations. Against measurements, the coupling of stress-free cells in r²SCAN+rVV10 had errors of −4 to +94% (7 values) in AlN and its alloys."], "members": [{"member": "Mg", "r²SCAN+rVV10": 7.5, "r²SCAN": 7.1, "PBEsol": 8.3, "LDA": 8.7, "HSE06": 7.7}, {"member": "Ca", "r²SCAN+rVV10": 8.0, "r²SCAN": 7.6, "PBEsol": 8.9, "LDA": 9.4, "HSE06": 8.3}, {"member": "Zn", "r²SCAN+rVV10": 6.7, "r²SCAN": 6.3, "PBEsol": 7.4, "LDA": 7.8, "HSE06": 7.0}, {"member": "Be", "r²SCAN+rVV10": 7.1, "r²SCAN": 6.7, "PBEsol": 8.0, "LDA": 8.4, "HSE06": 7.4}], "agreement": {"margin": 0.15, "all methods": {"on_each_member's_sign": {"agree": 4, "disagree": 0}, "on_each_pair's_order": {"agree": 6, "disagree": 0}}, "r²SCAN against r²SCAN+rVV10": {"on_each_member's_sign": {"agree": 4, "disagree": 0}, "on_each_pair's_order": {"agree": 6, "disagree": 0}, "mean_difference": -0.4, "mean_absolute_difference_as_percent_of_the_mean_size": 5.5, "mean_absolute_difference_in_changes_between_members_as_percent_of_their_mean_size": 0.0}, "PBEsol against r²SCAN+rVV10": {"on_each_member's_sign": {"agree": 4, "disagree": 0}, "on_each_pair's_order": {"agree": 6, "disagree": 0}, "mean_difference": 0.825, "mean_absolute_difference_as_percent_of_the_mean_size": 11.3, "mean_absolute_difference_in_changes_between_members_as_percent_of_their_mean_size": 16.3}, "LDA against r²SCAN+rVV10": {"on_each_member's_sign": {"agree": 4, "disagree": 0}, "on_each_pair's_order": {"agree": 6, "disagree": 0}, "mean_difference": 1.25, "mean_absolute_difference_as_percent_of_the_mean_size": 17.1, "mean_absolute_difference_in_changes_between_members_as_percent_of_their_mean_size": 23.3}, "HSE06 against r²SCAN+rVV10": {"on_each_member's_sign": {"agree": 4, "disagree": 0}, "on_each_pair's_order": {"agree": 6, "disagree": 0}, "mean_difference": 0.275, "mean_absolute_difference_as_percent_of_the_mean_size": 3.8, "mean_absolute_difference_in_changes_between_members_as_percent_of_their_mean_size": 7.0}}}, {"quantity": "the wurtzite phase's C33, in GPa", "methods_and_checks": ["DFT, for one domain at 0 K, from structures that the learned potential PET-MAD proposed. Each functional has its own relaxations. Against measurements, the stiffness of stress-free cells in r²SCAN+rVV10 had errors of −16 to +14% (19 values) in AlN and its alloys."], "members": [{"member": "Mg", "r²SCAN+rVV10": 364.0, "r²SCAN": 364.0, "PBEsol": 335.0, "LDA": 351.0, "HSE06": 361.0}, {"member": "Ca", "r²SCAN+rVV10": 348.0, "r²SCAN": 348.0, "PBEsol": 319.0, "LDA": 334.0, "HSE06": 345.0}, {"member": "Zn", "r²SCAN+rVV10": 377.0, "r²SCAN": 377.0, "PBEsol": 348.0, "LDA": 365.0, "HSE06": 373.0}, {"member": "Be", "r²SCAN+rVV10": 380.0, "r²SCAN": 379.0, "PBEsol": 349.0, "LDA": 365.0, "HSE06": 376.0}], "agreement": {"margin": 1.5, "all methods": {"on_each_member's_sign": {"agree": 4, "disagree": 0}, "on_each_pair's_order": {"agree": 5, "disagree": 0, "too_close_to_tell": 1}}, "r²SCAN against r²SCAN+rVV10": {"on_each_member's_sign": {"agree": 4, "disagree": 0}, "on_each_pair's_order": {"agree": 6, "disagree": 0}, "mean_difference": -0.25, "mean_absolute_difference_as_percent_of_the_mean_size": 0.1, "mean_absolute_difference_in_changes_between_members_as_percent_of_their_mean_size": 2.8}, "PBEsol against r²SCAN+rVV10": {"on_each_member's_sign": {"agree": 4, "disagree": 0}, "on_each_pair's_order": {"agree": 5, "disagree": 0, "too_close_to_tell": 1}, "mean_difference": -29.5, "mean_absolute_difference_as_percent_of_the_mean_size": 8.0, "mean_absolute_difference_in_changes_between_members_as_percent_of_their_mean_size": 5.5}, "LDA against r²SCAN+rVV10": {"on_each_member's_sign": {"agree": 4, "disagree": 0}, "on_each_pair's_order": {"agree": 5, "disagree": 0, "too_close_to_tell": 1}, "mean_difference": -13.5, "mean_absolute_difference_as_percent_of_the_mean_size": 3.7, "mean_absolute_difference_in_changes_between_members_as_percent_of_their_mean_size": 9.2}, "HSE06 against r²SCAN+rVV10": {"on_each_member's_sign": {"agree": 4, "disagree": 0}, "on_each_pair's_order": {"agree": 6, "disagree": 0}, "mean_difference": -3.5, "mean_absolute_difference_as_percent_of_the_mean_size": 1.0, "mean_absolute_difference_in_changes_between_members_as_percent_of_their_mean_size": 3.7}}}]}